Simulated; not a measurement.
{"formula": "MoMnIr6", "space_group": "P4/mmm", "property": "relaxed structure and formation energy", "method": {"name": "r²SCAN", "program": "dft", "known_error": "On magnetic metals in our tests, it missed measured formation enthalpies by 0.08 eV per atom and volumes by 2% on average. Its competing phases and elements may have used any of our builds. Put on one zero, their energies agreed within 0.13 meV per atom in nine of ten, but about one magnetic run in fifty ended in another state."}, "notes": ["A learned potential took the relaxation's first steps, and DFT finished it. No distortion of lower symmetry was looked for, except any that an order of spins or orbitals brings, so the crystal may be unstable against one.", "The values with spin–orbit coupling rest on a further run, with no atom moved and the spins started along c. All the others leave it out.", "The hull is built from a list of measured and predicted phases of these elements, in the same method. Most of those were relaxed by a learned potential and then loosely by DFT, which in a few left the potential's cell as it was.", "In our tests the cohesive energies of 22 transition metals missed by 0.4 eV per atom on average, and a compound carries its elements' errors in proportion.", "The states at the Fermi level are averaged over about 0.1 eV.", "A label such as Ir1 counts that element's sites, in the structure's order.", "The formation energy is relative to bcc Mo, antiferromagnetic δ-Mn (lower in r²SCAN than its usual form) and fcc Ir.", "Our list of phases has no other structure of this formula, so none was compared.", "r²SCAN can give a metal moments that are too large, or that the real one lacks, and can choose the wrong order."], "values": {"formation_energy_eV_per_atom": -0.328, "energy_above_hull_meV_per_atom": 0, "cohesive_energy_eV_per_atom": 6.78, "band_gap_eV": 0.0, "states_at_fermi_level_per_eV_per_atom": 0.6, "unenhanced_sommerfeld_coefficient_mJ_per_K2_per_mol_of_atoms": 1.42, "density_g_per_cm3": 19.04, "volume_Å3_per_atom": 14.22, "magnetic_order": "ferromagnetic", "kind_of_order_is_decided_in_this_method": true, "net_moment_μB_per_formula_unit": 3.6, "formation_energy_with_spin_orbit_eV_per_atom": -0.325, "band_gap_with_spin_orbit_eV": 0.0, "states_at_fermi_level_with_spin_orbit_per_eV_per_atom": 0.63, "dimensions_of_bonding": 3, "is_polar": false, "nearest_neighbours_Å": {"Ir–Ir": 2.7, "Mo–Ir": 2.71, "Mn–Ir": 2.72}, "neighbours": {"Mo": "12 Ir (8 at 2.71 and 4 at 2.72 Å) [cuboctahedron]", "Mn": "12 Ir (4 at 2.72 and 8 at 2.73 Å) [cuboctahedron]", "Ir1": "8 Ir at 2.72 Å, 2 Mo at 2.72 Å and 2 Mn at 2.72 Å [cuboctahedron]", "Ir2": "8 Ir (2 at 2.70, 4 at 2.72 and 2 at 2.74 Å), 2 Mo at 2.71 Å and 2 Mn at 2.73 Å [cuboctahedron]"}, "shortest_distances_of_other_pairs_Å": {"Mo–Mo": 3.85, "Mn–Mn": 3.85, "Mo–Mn": 3.85}, "lowest_mixture_of_other_formulas": [{"formula": "MoIr3", "space_group": "P6_3/mmc", "share_of_atoms": 0.5, "formation_energy_eV_per_atom": -0.36, "structure_is_from": "the Materials Project"}, {"formula": "MnIr7", "space_group": "Fm-3m", "share_of_atoms": 0.333, "formation_energy_eV_per_atom": -0.144, "structure_is_from": "Alexandria"}, {"formula": "MnIr", "space_group": "P4/mmm", "share_of_atoms": 0.167, "formation_energy_eV_per_atom": -0.471, "structure_is_by_analogy": true}], "energy_above_that_mixture_meV_per_atom": -22}, "structure": {"cell": {"a": 5.439, "c": 3.845}, "sites": [["Mo", "1a", 0, 0, 0], ["Mn", "1c", 0.5, 0.5, 0], ["Ir", "2f", 0, 0.5, 0], ["Ir", "4k", 0.2479, 0.2479, 0.5]], "relaxed_in": "r²SCAN", "before_relaxation": {"source": "a calculated one from the Alexandria database", "space_group": "P4/mmm", "cell": {"a": 5.47, "c": 3.866}, "sites": [["Mo", "1a", 0, 0, 0], ["Mn", "1c", 0.5, 0.5, 0], ["Ir", "2f", 0, 0.5, 0], ["Ir", "4k", 0.2496, 0.2496, 0.5]]}}, "run_times": {"relaxation_and_ground_state": ["The learned potential PET-OMat, first guess at the structure, which DFT may not use (8 atoms): 9 s on 4 vCPUs (AMD EPYC).", "r²SCAN single point, 8 runs (spin-polarised): from 10 s (8 atoms, 72 k-points) to 37 s (8 atoms, 896 k-points) on 4 vCPUs (AMD EPYC), summing to 3.0 min.", "r²SCAN single point, 5 runs (spin-polarised): from 11 s (16 atoms, 192 k-points, light settings) to 72 s (32 atoms, 224 k-points) on 16 vCPUs (AMD EPYC), summing to 2.9 min.", "r²SCAN relaxation, 5 runs (spin-polarised): from 11 s (8 atoms, 320 k-points, 5 steps) to 56 s (32 atoms, 80 k-points, 4 steps) on 16 vCPUs (AMD EPYC), summing to 2.7 min.", "r²SCAN single point with band energies (8 atoms, 896 k-points, bands at 194 k-points, spin-polarised): 21 s on 16 vCPUs (Intel Xeon).", "r²SCAN single point with density of states (8 atoms, 250 k-points, 2,000-point k-mesh for the density of states, spin-polarised): 16 s on 16 vCPUs (AMD EPYC).", "r²SCAN+SOC single point with density of states (8 atoms, 250 k-points, 2,000-point k-mesh for the density of states): 32 s on 16 vCPUs (AMD EPYC).", "Together these used 2.0 vCPU-hours."]}}